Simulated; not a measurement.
{"formula": "HfVO4", "space_group": "C2/m", "property": "phonon spectrum", "method": {"name": "harmonic phonons by finite displacements in r²SCAN+U", "program": "The DFT code for the forces and phonopy 4.13 for the dynamical matrices, with our own scripts for the force constants, their interpolation and the sums", "known_error": "In our tests of r²SCAN on magnetic insulators, mostly with a U, the highest optical frequency at Γ, without any longitudinal shift, was typically 1% from the measured one and at worst 35% (17 crystals), and the entropy, which lacks the spins' part, up to 22% too low (4). Those tests had phonopy's usual interpolation, and not this one, which hasn't been tested against measurement. It's least sure for the softest sound waves, which it can make too stiff or too soft, and so for the displacements, above all in layers, chains or molecules."}, "notes": ["The force constants are from frozen waves at 12 distinct wavevectors, on a superlattice that is at least 13 Å across.", "The LO–TO splitting is from Born charges and ε∞ found by perturbation theory with PBEsol+U, on the crystal as relaxed in PBEsol+U, with a U of 2.4 eV on V, so the longitudinal modes and the highest frequency are less sure than the rest.", "The optical frequencies at Γ are without the shift of the longitudinal modes.", "The sums over the modes are given whether or not the crystal survives to each temperature, and leave out anharmonicity, thermal expansion and the spins' part.", "An instability between the calculated wavevectors could be missed, as could a weak one to a uniform strain.", "The Debye temperature is that of a Debye spectrum with the same mean frequency, and can lie far from the usual one, which rests on the sound waves.", "Wavevectors q are in the reciprocal axes of the conventional cell.", "The values leave out spin–orbit coupling.", "The remaining notes are on the crystal's structure and ground state.", "r²SCAN+U can choose the wrong magnetic order, or give one to a crystal that really has none.", "A U can give moments to a compound with one d electron that really has none, as it does the metal SrVO₃, and VO₂, whose ions really pair."], "caution": "The crystal's structure or ground state is in some doubt; see the notes after the results.", "structure": {"cell": {"a": 12.716, "b": 3.86, "c": 6.651, "beta": 107.37}, "sites": [["Hf", "4i", 0.105, 0, 0.2097], ["V", "4i", 0.1952, 0, 0.7931], ["O", "4i", 0.0605, 0, 0.8788], ["O", "4i", 0.1287, 0, 0.5346], ["O", "4i", 0.265, 0, 0.1409], ["O", "4i", 0.3465, 0, 0.7681]], "relaxed_in": "r²SCAN+U (U = 1 eV on V)", "starting_structure": "a calculated one from the Alexandria database"}, "values": {"has_imaginary_modes": false, "highest_frequency_cm-1": 1008, "optical_frequencies_at_gamma_cm-1": [85, 95, 130, 159, 167, 181, 187, 207, 217, 253, 259, 265, 281, 283, 306, 308, 360, 377, 410, 410, 454, 455, 495, 501, 515, 521, 541, 647, 659, 676, 700, 880, 900], "highest_longitudinal_frequency_at_gamma_cm-1": 1008, "frequencies_at_zone_boundary_cm-1": {"q = (1, 0, 0)": [42, 70, 80, 87, 136, 145, 161, 163, 184, 201, 204, 213, 238, 256, 258, 284, 285, 287, 302, 349, 381, 406, 410, 447, 474, 498, 515, 525, 547, 615, 647, 659, 706, 760, 900, 913], "q = (0, 0, 1/2)": [43, 47, 81, 104, 116, 155, 157, 162, 166, 189, 212, 217, 255, 274, 275, 277, 282, 294, 347, 362, 407, 407, 419, 458, 459, 495, 504, 516, 526, 601, 643, 649, 657, 733, 889, 1008], "q = (1, 0, 1/2)": [69, 79, 85, 110, 133, 155, 163, 174, 182, 189, 210, 213, 247, 258, 264, 269, 281, 287, 338, 349, 400, 407, 414, 446, 472, 493, 514, 516, 560, 615, 643, 649, 656, 761, 892, 959], "q = (1/2, 1/2, 0)": [82, 87, 102, 119, 127, 158, 174, 174, 206, 207, 225, 260, 282, 288, 303, 309, 331, 338, 357, 371, 380, 384, 419, 431, 447, 453, 496, 523, 578, 612, 645, 698, 776, 780, 875, 891], "q = (1/2, 1/2, 1/2)": [91, 101, 112, 134, 136, 149, 164, 181, 211, 212, 220, 255, 285, 293, 306, 309, 340, 349, 358, 376, 384, 387, 421, 439, 444, 446, 499, 507, 584, 602, 652, 693, 754, 778, 898, 904]}, "dispersion_cm-1": {"(ζ, 0, 0)": {"ζ = 0": [0, 0, 0, 85, 95, 130, 159, 167, 181, 200, 207, 217, 254, 259, 265, 281, 283, 306, 309, 360, 377, 410, 410, 455, 492, 501, 506, 515, 541, 605, 647, 659, 700, 756, 900, 910], "ζ = 1/2*": [29, 38, 80, 85, 104, 136, 150, 178, 179, 204, 205, 214, 246, 260, 261, 282, 282, 295, 308, 355, 375, 414, 415, 445, 481, 498, 515, 521, 542, 611, 647, 660, 703, 757, 898, 913], "ζ = 1": [42, 70, 80, 87, 136, 145, 161, 163, 184, 201, 204, 213, 238, 256, 258, 284, 285, 287, 302, 349, 381, 406, 410, 447, 474, 498, 515, 525, 547, 615, 647, 659, 706, 760, 900, 913]}, "(0, ζ, 0)": {"ζ = 0": [0, 0, 0, 85, 95, 130, 159, 169, 181, 187, 207, 224, 253, 259, 265, 281, 293, 306, 308, 360, 377, 410, 454, 455, 495, 501, 515, 521, 541, 552, 659, 676, 700, 758, 880, 900], "ζ = 1/2*": [81, 102, 102, 108, 128, 158, 169, 181, 194, 216, 217, 269, 279, 289, 305, 309, 331, 339, 356, 372, 380, 383, 424, 426, 435, 462, 496, 523, 578, 612, 645, 698, 775, 780, 875, 891], "ζ = 1": [42, 70, 80, 87, 136, 145, 161, 163, 184, 201, 204, 213, 238, 256, 258, 284, 285, 287, 302, 349, 381, 406, 410, 447, 474, 498, 515, 525, 547, 615, 647, 659, 706, 760, 900, 913]}, "(0, 0, ζ)": {"ζ = 0": [0, 0, 0, 85, 95, 130, 159, 167, 181, 193, 207, 217, 259, 265, 265, 283, 306, 307, 335, 360, 389, 410, 410, 455, 455, 501, 509, 515, 541, 596, 647, 659, 684, 700, 900, 1008], "ζ = 1/4*": [30, 32, 80, 83, 105, 139, 156, 166, 171, 197, 207, 215, 259, 266, 272, 283, 286, 306, 336, 366, 396, 410, 414, 456, 458, 498, 507, 516, 532, 600, 648, 658, 658, 721, 895, 1008], "ζ = 1/2": [43, 47, 81, 104, 116, 155, 157, 162, 166, 189, 212, 217, 255, 274, 275, 277, 282, 294, 347, 362, 407, 407, 419, 458, 459, 495, 504, 516, 526, 601, 643, 649, 657, 733, 889, 1008]}}, "density_of_states": {"bin_width_cm-1": 100, "percent_of_modes": [7, 19, 19, 15, 14, 8, 8, 5, 3, 2, 0]}, "mean_frequency_cm-1": 380, "mean_frequency_by_element_cm-1": {"Hf": 165, "V": 331, "O": 445}, "debye_temperature_of_the_mean_frequency_K": 728, "widest_gap_cm-1": 86, "branch_groups": [{"branches": 34, "range_cm-1": [0, 786], "kinetic_energy_percent": {"O": 66, "Hf": 18, "V": 17}}, {"branches": 2, "range_cm-1": [872, 1008], "kinetic_energy_percent": {"O": 86, "V": 14}}], "zero_point_energy_meV_per_atom": 70.6, "vibrational_free_energy_meV_per_atom": {"50 K": 70, "100 K": 69, "200 K": 60, "298 K": 45, "600 K": -39, "1000 K": -204}, "vibrational_entropy_J_per_K_mol_atoms": {"50 K": 1.2, "100 K": 4.5, "200 K": 12.1, "298 K": 18.7, "600 K": 33.4, "1000 K": 45.5}, "isochoric_heat_capacity_J_per_K_mol_atoms": {"50 K": 2.6, "100 K": 7.5, "200 K": 14.6, "298 K": 18.6, "600 K": 22.9, "1000 K": 24.1}, "isochoric_specific_heat_at_298_K_J_per_g_K": 0.38, "mean_on_site_force_constant_N_per_m": {"Hf": 410, "V": 427, "O": 233}, "rms_displacement_along_one_axis_at_298_K_Å": {"Hf": 0.061, "V": 0.065, "O": 0.088}, "rms_displacement_along_one_axis_at_0_K_Å": {"Hf": 0.028, "V": 0.037, "O": 0.057}, "rms_displacement_by_axis_at_298_K_Å": {"Hf": {"a": 0.061, "b": 0.06, "c": 0.064}, "V": {"a": 0.064, "b": 0.067, "c": 0.061}, "O": {"a": 0.084, "b": 0.097, "c": 0.082}}}, "ground_state": {"method": "r²SCAN+U", "program": "dft", "energy_above_hull_meV_per_atom": 48, "magnetic_order": "ferromagnetic", "kind_of_order_is_decided_in_this_method": false}, "notes_on_the_results": {"notes": ["For the interpolation, each force constant, apart from the dipoles' part, which is summed by Ewald's method, is shared among its pair's periodic images, with weights that fall as the seventh power of their distance, and the shares are then adjusted to meet Born and Huang's conditions of rotational invariance and zero stress. That leaves the modes at the superlattice's own wavevectors as they were calculated.", "The zone's boundary is listed only where a wave doubles the cell. The softest mode there has 60% of its kinetic energy on Hf, 22% on O and 18% on V, and moves the atoms mostly along b. O moves furthest.", "The forces are those of its calculated ferromagnetic order at 0 K.", "The dispersion's lines are in the reciprocal axes of the conventional cell, and run from Γ up to the wave that doubles the primitive cell. A point with * is interpolated, which is least sure for the lowest branches, and can make a real mode imaginary, or an imaginary one real. At ζ = 0 the longitudinal modes have their shift for that direction.", "The remaining notes are on the crystal's structure and ground state.", "The magnetic order is undecided, since the lowest states are too close to rank with confidence.", "The gap depends on the order: in r²SCAN+U and on the same k-points, another state, with opposed spins and no net moment, has a gap that is 0.19 eV wider."]}, "run_times": {"this_property": ["r²SCAN+U single point, 178 runs (spin-polarised): from 17 s (12 atoms, 192 k-points) to 6.5 min (72 atoms, 32 k-points) on 16 vCPUs, summing to 5.7 h.", "PBEsol+U single point, 5 runs (12 atoms, spin-polarised): from 8 s (36 k-points, light settings) to 26 s (240 k-points) on 4 vCPUs (AMD EPYC), summing to 63 s.", "PBEsol+U search for the lowest filling of the orbitals, 2 runs (12 atoms, 16 k-points, spin-polarised, light settings): 6 to 16 s each on 4 vCPUs (AMD EPYC).", "PBEsol+U relaxation (12 atoms, 72 k-points, spin-polarised, 7 steps): 14 s on 16 vCPUs (AMD EPYC).", "PBEsol+U single point with band energies, 3 runs (12 atoms, 240 k-points, spin-polarised): from 12 s (bands at 45 k-points) to 17 s (bands at 140 k-points) on 16 vCPUs (AMD EPYC), summing to 41 s.", "PBEsol+U DFPT permittivity and Born charges with their ground state (12 atoms, 144 k-points, 576-point k-mesh for the field's response in a reduced basis, spin-polarised): 3.9 min on 16 vCPUs (AMD EPYC).", "phonopy, phonon spectrum and thermal properties from given force constants (12 atoms): 7 s on 4 vCPUs (AMD EPYC).", "phonopy, phonon spectrum and thermal properties from given force constants (12 atoms): 48 s on 1 vCPU (Intel Xeon).", "phonopy, phonon density of states from given force constants (12 atoms): 21 s on 1 vCPU (Intel Xeon).", "phonopy, phonon dispersion from given force constants (12 atoms): 1 s on 1 vCPU (Intel Xeon).", "Together these used 93 vCPU-hours."]}}